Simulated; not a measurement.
{"formula": "La2Ir4GaSn3", "space_group": "P-4m2", "property": "electric field gradients and quadrupole couplings", "method": {"name": "r²SCAN", "program": "dft", "known_error": "These runs use's own PAW data, which differ from the ground state's."}, "notes": ["The gradients are for atoms at rest. Vzz is the tensor's principal value of largest size. A coupling is the size of eQVzz/h, for the isotope's tabulated quadrupole moment Q (Stone, IAEA, INDC(NDS)-0833, 2021). A site's number counts its element's sites in the structure's order.", "Spin–orbit coupling is left out, which can move the gradients at and beside Ir and Sn. In our tests it moved some heavy elements' by next to nothing, and Bi's in Bi₂Se₃ by over half."], "caution": "Some of these results are doubtful; see the notes after them.", "structure": {"cell": {"a": 4.427, "c": 10.842}, "sites": [["La", "2g", 0, 0.5, 0.2551], ["Ir", "1a", 0, 0, 0], ["Ir", "1b", 0.5, 0.5, 0], ["Ir", "2g", 0, 0.5, 0.6279], ["Ga", "1c", 0.5, 0.5, 0.5], ["Sn", "1d", 0, 0, 0.5], ["Sn", "2g", 0, 0.5, 0.8682]], "relaxed_in": "r²SCAN", "starting_structure": "a calculated one from the Alexandria database"}, "values": {"sites": {"La": {"Vzz_1e21_V_per_m2": 4.39, "asymmetry": 0.13, "isotope": "139La", "quadrupole_coupling_size_MHz": 21.8, "highest_NQR_line_MHz": 4.67}, "Ir1": {"Vzz_1e21_V_per_m2": 3.8, "asymmetry": 0.0, "Vzz_axis": "along c", "isotope": "191Ir", "quadrupole_coupling_size_MHz": 75.0, "highest_NQR_line_MHz": 37.5}, "Ir2": {"Vzz_1e21_V_per_m2": 3.73, "asymmetry": 0.0, "Vzz_axis": "along c", "isotope": "191Ir", "quadrupole_coupling_size_MHz": 73.5, "highest_NQR_line_MHz": 36.8}, "Ir3": {"Vzz_1e21_V_per_m2": 10.5, "asymmetry": 0.2, "Vzz_axis": "at right angles to c", "isotope": "191Ir", "quadrupole_coupling_size_MHz": 206, "highest_NQR_line_MHz": 104}, "Ga": {"Vzz_1e21_V_per_m2": -1.79, "asymmetry": 0.0, "isotope": "69Ga", "quadrupole_coupling_size_MHz": 7.41, "highest_NQR_line_MHz": 3.7}, "Sn1": {"Vzz_1e21_V_per_m2": -6.2, "asymmetry": 0.0}, "Sn2": {"Vzz_1e21_V_per_m2": -7.65, "asymmetry": 0.02}}}, "ground_state": {"method": "r²SCAN", "program": "dft", "energy_above_hull_meV_per_atom": 32, "magnetic_order": "none"}, "notes_on_the_results": {"notes": ["By Löwdin's projections in the DFT code, Ir1's d orbitals hold 8.17 electrons, and dxy + dx²−y² − (dxz + dyz)/2 − dz² is −0.16, with z along the axis of Vzz; Ir2's d orbitals hold 8.17 electrons, and dxy + dx²−y² − (dxz + dyz)/2 − dz² is −0.15, with z along the axis of Vzz; Ir3's d orbitals hold 8.22 electrons, and dxy + dx²−y² − (dxz + dyz)/2 − dz² is +0.01, with z along the axis of Vzz. These counts move charge from anions to cations, so they compare only between sites with like neighbours, and to about 0.03 electron. A positive imbalance makes Vzz more positive, but uneven p orbitals, which aren't counted, often outweigh it.", "The gradient at Ir1, Ir2 and Ir3 is less sure than the known error says.", "At La, Ga, Sn1 and Sn2, a coarser mesh of k-points may change the gradient by up to a quarter, or by 0.04 × 10²¹ V/m² where it is small."]}, "run_times": {"this_property": ["r²SCAN single point with electric field gradients (10 atoms, 1,960 k-points): 6.2 min on 4 vCPUs (Intel Xeon).", "r²SCAN single point with electric field gradients on a coarser k-mesh as a check (10 atoms, 864 k-points): 58 s on 4 vCPUs (Intel Xeon).", "r²SCAN single point (10 atoms, 384 k-points): 38 s on 4 vCPUs (AMD EPYC).", "Together these used 31 vCPU-minutes."]}}